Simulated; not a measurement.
{"step": "Al(CH3CH(CH3)O)(C2H5)* → Al(CH3CH(CH3)O)* + C2H5*", "face": "Al₃Ti(110)", "about": "Part of a network of reactions for the thermal atomic layer deposition of Al3Ti on itself. The slab was cut from the crystal at rev-vdW-DF2's lattice (a = 3.833, c = 8.610 Å), and is 8.1 Å thick, with its lowest 57% of atoms held and Al outermost. In rev-vdW-DF2 it had the lowest surface energy of 23 endings of 9 low-index faces that aren't polar, each in its smallest cell, at chemical potentials midway between those of the film's equilibria with its two neighbouring solids. In rev-vdW-DF2's tests of this slab with Cl, CO and an adatom, a finer k-mesh than the energies' moved an energy of adsorption by up to 0.03 eV (1.9%), a wider cell (where the site was the same) by 0.007 eV (0.5%), and more held layers by 0.07 eV (4.5%), where the percentages are of those energies' mean size.", "method": "Plane-wave PAW DFT in our DFT code. rev-vdW-DF2 made the structures and vibrations, from starts that learned potentials proposed, and r²SCAN+rVV10, optB88-vdW and RPBE are single points on those structures. optB88-vdW is close kin to rev-vdW-DF2, so their agreement shows little, and RPBE has no dispersion, so it binds large fragments too weakly. A star marks what is adsorbed. Each fragment is alone in its cell on a clean face, where a film that grows is crowded and rough. Energies are electronic, with no zero-point energy unless they say so. The slab is Al66Ti18, with its lowest 48 atoms held, in a cell of 1.40 nm² by 27.5 Å, with a dipole correction. Its k-mesh is 2×2 shifted for structures and 3×3 shifted for energies, which are extrapolated from a Gaussian smearing of 0.2 eV. Each energy had a search for lower electronic states. rev-vdW-DF2's also tested for a magnet, and the other methods have spin only where it found one. Wavenumbers are with the slab held still, so by the reduced mass the stretch of a bond to one of its atoms is too low, by up to about half where that atom is much the lighter. Reactants and products are each at their lowest found, and apart, from runs that aren't among those timed here. Atoms count as bonded within 1.22 times the sum of their covalent radii plus 0.1 Å, and hollows of different stacking aren't told apart.", "search": "The learned potential PET-MAD began 18 scans and 40 guesses with the bonds half made, and refined the lowest, which it also tried at 24 other places. Another learned potential climbed from 32 copies of the lowest tops. DFT tried 4 of the lowest paths, and a lower one may exist. Moves between sites and conformers are taken to be faster than the step. One calculator jumped between all these structures, which is the likely cause of any warning on its trajectory's energy.", "known_errors": ["Against 15 barriers of small molecules on Ru, Rh, Ir and NiAl, derived from measurements (three are those of functionals that match molecular beams, one of them RPBE), the mean absolute error was 0.41 eV (46% of the mean size) in rev-vdW-DF2, 0.50 (55%) in r²SCAN+rVV10, 0.35 (39%) in optB88-vdW and 0.16 (18%) in RPBE. On average rev-vdW-DF2 put the 7 from the gas 0.56 eV (77%) too low, the 5 splittings on the surface 0.29 eV (31%) too low and the 3 recombinations 0.28 eV (22%) too high. In rev-vdW-DF2, 29 differences between them of over 0.2 eV (0.87 on average) were 58% off, and 86% had the right sign. So rev-vdW-DF2 missed our pass mark (0.2 eV and 25%, with differences under 50% off and 85% right in sign). RPBE met it. Trends between faces are barely tested. No measured case had a halogen, a precursor or a large ligand, or was on Mo or a silicide.", "In all 26 whole reactions that were checked against tabulated enthalpies (of metal halides, carbonyls and RuO₄), all four methods put the way from the gaseous precursor to the film too far uphill, by a mean 1.6 to 1.9 eV a molecule (47% to 57% of the mean size). Their spread doesn't show this error, and how it's shared among the steps is unknown.", "A random 162 steps were searched again on PET-MAD alone, about three times as hard and from another seed. In rev-vdW-DF2 its top was over 0.1 eV lower (about 14% of a typical barrier) in 24, and that much higher in 11. Only 10 of the lower ones were converged saddles that lead to the products, and those were at most 0.5 eV lower.", "As a test of the program alone, VASP made r²SCAN+rVV10 single points on the same structures for 1099 steps of smaller fragments without spin. Its barriers differed from our DFT code's by a mean 0.004 eV (0.6% of their mean size), and by at most 0.03."], "outcome": "The top is a saddle that was converged on DFT's forces, with a negative curvature along its mode. DFT relaxations from its two sides gave the structures before and after it. Those could stop at 0.05 eV/Å, so either may be a shelf and no true minimum.", "top_above_the_reactants_eV": {"rev-vdW-DF2": 0.88, "r²SCAN+rVV10": 0.91, "optB88-vdW": 0.91, "RPBE": 0.75, "range": "0.16 eV, 19% of their mean size (0.03 eV without RPBE)"}, "reaction_energy_eV": {"rev-vdW-DF2": 0.96, "r²SCAN+rVV10": 1.04, "optB88-vdW": 0.98, "RPBE": 0.7, "range": "0.34 eV, 37% of their mean size (0.08 eV without RPBE)", "signs": "agree"}, "rates": {"about": "By transition-state theory, at kT/h over the highest in free energy of the top and the two sides, with no tunnelling, diffusion or count of equivalent paths. Where two fragments meet, a constant is per site, and is to be multiplied by both coverages. The adsorbate's atoms vibrate harmonically on a rigid slab, with imaginary modes and those under 50 cm⁻¹ raised to that, which understates the entropy of what is loosely bound.", "°C": [200, 300, 400], "forward": {"rev-vdW-DF2_zero_point_change_to_the_top_eV": -0.04, "rev-vdW-DF2_prefactor_over_the_top_at_300_°C_per_s": "8.6e+12", "log10_rate_constant_per_s": {"rev-vdW-DF2": [3.9, 5.5, 6.7], "r²SCAN+rVV10": [3.3, 5.2, 6.4], "optB88-vdW": [3.6, 5.2, 6.4], "RPBE": [5.2, 6.6, 7.6], "range": [1.9, 1.4, 1.2], "range_without_RPBE": [0.6, 0.3, 0.3]}}, "backward": {"rev-vdW-DF2_zero_point_change_to_the_top_eV": -0.01, "rev-vdW-DF2_prefactor_over_the_top_at_300_°C_per_s": "5.9e+11", "log10_rate_constant_per_s": {"rev-vdW-DF2": [12.7, 12.5, 12.4], "r²SCAN+rVV10": [13.0, 13.0, 12.8], "optB88-vdW": [12.6, 12.4, 12.4], "RPBE": [11.3, 11.4, 11.5], "range": [1.7, 1.6, 1.3], "range_without_RPBE": [0.4, 0.6, 0.4]}}}, "in_rev-vdW-DF2": {"apart": {"Al(CH3CH(CH3)O)(C2H5)*": "Al to 4 Al and 1 Ti; O to 1 Al", "Al(CH3CH(CH3)O)*": "Al to 4 Al and 1 Ti", "C2H5*": "C to 1 Al"}, "along_the_path": {"before": {"eV_against_the_top_on_the_structures_mesh": -0.86, "parting_Al1–C2_Å": 1.99, "bonded": "Al to 4 Al and 1 Ti; O to 1 Al"}, "top": {"eV_against_the_top_on_the_structures_mesh": 0.0, "parting_Al1–C2_Å": 2.57, "bonded": "Al to 4 Al and 1 Ti; C to 1 Al"}, "after": {"eV_against_the_top_on_the_structures_mesh": -0.03, "parting_Al1–C2_Å": 3.13, "bonded": "Al to 4 Al and 1 Ti; C to 1 Al"}}, "at_the_top": {"bonds_to_the_slab_Å": {"Al1–Ti(s)": [2.56], "Al1–Al(s)": [2.71, 2.83, 2.97, 3.01], "C2–Al(s)": [2.1]}, "own_bonds_Å": {"C2–C5": 1.53, "C9–C13": 1.52, "C13–C15": 1.53, "Al1–O19": 1.71, "C13–O19": 1.42}, "bader_charge_e": -0.75, "bader_charges_e": {"Al1": 0.87, "C2": -0.73, "C5": 0.03, "C9": 0.03, "C13": 0.54, "C15": 0.02, "O19": -1.38}, "work_function_eV": {"clean": 4.3, "with_it": 3.95}, "d_band_centre_of_the_bonded_atoms_when_clean_eV": 1.23, "largest_move_of_a_slab_atom_Å": 0.26, "wavenumbers_cm-1": "55i 37 51 57 63 69 97 113 153 161 173 218 233 239 274 350 383 419 464 531 650 849 865 898 913 925 974 1019 1119 1124 1149 1151 1191 1309 1318 1345 1362 1363 1387 1423 1426 1428 1440 1444 1451 2856 2880 2899 2905 2923 2945 2957 2971 2985 3004 3012 3023", "structure_Å": "Al1 0.00 0.00 1.26; C2 1.28 1.95 2.33; H3 1.38 3.04 2.46; H4 0.32 1.74 2.85; C5 2.43 1.24 3.07; H6 2.45 1.48 4.14; H7 2.37 0.14 2.98; H8 3.41 1.53 2.65; C9 -1.27 -1.72 4.75; H10 -1.69 -1.53 5.75; H11 -1.96 -2.37 4.19; H12 -0.31 -2.25 4.86; C13 -1.07 -0.41 3.99; H14 -0.38 0.23 4.57; C15 -2.39 0.33 3.77; H16 -2.22 1.29 3.25; H17 -2.88 0.55 4.73; H18 -3.07 -0.28 3.16; O19 -0.46 -0.72 2.74; Ti(s) -0.04 -0.15 -1.29; Al(s) 1.39 2.09 0.24; Al(s) -1.42 -2.31 -0.03; Al(s) -1.43 2.04 -0.08; Al(s) 1.35 -2.30 -0.03"}}, "notes": ["In rev-vdW-DF2, r²SCAN+rVV10, optB88-vdW the top lies below the reactants or the products, so the barrier is only the rise to the higher of those."], "run_times": ["a search for a fragment's poses with the learned potential PET-MAD (103 atoms): 830 s on 16 vCPUs (Intel Xeon).", "a search for a step's saddles with the learned potential PET-MAD (103 atoms): 1,082 s on 16 vCPUs (AMD EPYC).", "rev-vdW-DF2 search for a saddle and its ends in our DFT code, with the learned potential PET-MAD choosing the steps, 2 runs (103 atoms): 467 to 841 s each on 16 vCPUs (AMD EPYC).", "rev-vdW-DF2 relaxation of a slab in our DFT code (84 atoms): 22 s on 16 vCPUs (AMD EPYC).", "rev-vdW-DF2 single point on a slab in our DFT code, with a search for lower electronic states, 3 runs (84 to 103 atoms): 15 to 251 s each on 16 vCPUs (AMD EPYC, Intel Xeon).", "r²SCAN+rVV10 single point on a slab in our DFT code, with a search for lower electronic states, 2 runs (84 to 103 atoms): 85 to 178 s each on 16 vCPUs (AMD EPYC, Intel Xeon).", "optB88-vdW single point on a slab in our DFT code, with a search for lower electronic states, 2 runs (84 to 103 atoms): 29 to 165 s each on 16 vCPUs (AMD EPYC, Intel Xeon).", "RPBE single point on a slab in our DFT code, with a search for lower electronic states, 2 runs (84 to 103 atoms): 21 to 35 s each on 16 vCPUs (AMD EPYC).", "searches for saddles and their ends with a learned potential, and not DFT (103 atoms): 39 s on one shared H100.", "rev-vdW-DF2 force constants of an adsorbate by finite differences in our DFT code, 4 runs (103 atoms): 398 to 866 s each on 16 vCPUs (AMD EPYC, Intel Xeon)."]}